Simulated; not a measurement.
{"formula": "SrAg(SO4)2", "space_group": "P-1", "property": "orbital make-up of the electronic states", "method": {"name": "r²SCAN, with Löwdin's projections of the states", "program": "our DFT code", "known_error": "In our tests on 61 crystals, our DFT code and VASP agreed within 0.05 eV on a centre and 1 point on a share nine times in ten, but another choice of orbitals often changes a share by 10 to 60% of itself, and typically moves a centre by 0.1 eV, or by 0.3 for an early metal's d and 0.7 for a metal's p."}, "notes": ["Our DFT code projects the states on free atoms' orbitals, made orthogonal by Löwdin's method, and our own script averages over energy, so counts and shares are approximate.", "A shell's centre is the mean energy of the middle 80% of its filled states, over all its element's atoms, and its marks are the means around their 10% and 90% points. Its count includes its share of the bonds, so a formally empty shell has one too.", "What a shell has below the lowest energy that is counted, as in the 2s bands of N, O and F, is left out, so its count can be short.", "Energies are from the valence-band top, and states are counted down to −12 eV. A shell may have gaps between its marks, so its centre is a mean and needn't be a level. Weight in a distant band can pull a mark far out, and the centre too.", "The shares of the highest filled and the lowest empty state are means over any states that are degenerate with them. Those within 0.3 eV can differ, since a flatter band nearby can outweigh that state.", "The rest of the states lies in shells that aren't named, such as most elements' outer s, or in no orbital, as between the atoms. Most metals' empty p shells aren't projected on, so their neighbours' counts and shares take in part of that weight.", "The empty d shell of Sr is projected on for the shares, and not for the counts.", "The d shell of Sr is wide enough to take in part of the neighbours' states, so its weight in the filled states can be too high.", "The remaining notes are on the crystal's structure and ground state.", "r²SCAN can choose the wrong magnetic order, or give one to a crystal that really has none."], "caution": "The crystal's structure or ground state is in some doubt; see the notes after the results.", "values": {"filled_shells": {"Ag 4d": {"electrons_per_atom": 9.4, "centre_eV": -2.38, "lower_mark_eV": -4.6, "upper_mark_eV": -0.7}, "S 3p": {"electrons_per_atom": 1.2, "centre_eV": -6.42, "lower_mark_eV": -7.1, "upper_mark_eV": -4.0}, "O 2p": {"electrons_per_atom": 4.9, "centre_eV": -3.23, "lower_mark_eV": -7.1, "upper_mark_eV": -0.7}}, "shares_within_0.3_eV_of_the_valence_band_top_percent": {"O 2p": 66, "Ag 4d": 30, "the rest": 3}, "shares_within_0.3_eV_of_the_conduction_band_bottom_percent": {"Ag 4d": 49, "O 2p": 45, "S 3p": 1, "the rest": 5}, "shares_of_the_highest_filled_state_percent": {"O 2p": 70, "Ag 4d": 28, "Sr 4d": 1, "the rest": 2}, "shares_of_the_lowest_empty_state_percent": {"Ag 4d": 51, "O 2p": 42, "S 3p": 1, "the rest": 5}}, "structure": {"cell": {"a": 4.86, "b": 4.902, "c": 7.67, "alpha": 86.89, "beta": 72.55, "gamma": 61.07}, "sites": [["Ag", "1a", 0, 0, 0], ["Sr", "1g", 0, 0.5, 0.5], ["S", "2i", 0.4685, 0.7745, 0.2574], ["O", "2i", 0.1925, 0.262, 0.8062], ["O", "2i", 0.2379, 0.0548, 0.1863], ["O", "2i", 0.3502, 0.833, 0.4609], ["O", "2i", 0.4726, 0.4914, 0.2024]], "relaxed_in": "r²SCAN", "starting_structure": "a calculated one from the Alexandria database"}, "ground_state": {"method": "r²SCAN", "program": "our DFT code", "energy_above_hull_meV_per_atom": 36, "magnetic_order": "antiferromagnetic"}, "notes_on_the_results": {"notes": ["The remaining notes are on the crystal's structure and ground state.", "The crystal's relaxation began in space group R-3 with 12 atoms in the primitive cell, and didn't keep that symmetry.", "Without a U, the gap in r²SCAN of a compound with moments on an open d shell can be several times too narrow."]}, "run_times": {"this_property": ["Our DFT code, r²SCAN single point with density of states, 2 runs (24 atoms, 96 k-points, 672-point k-mesh for the density of states, spin-polarised): 84 to 92 s each on 16 vCPUs (AMD EPYC).", "Of these, the runs added for the analysis of the shells (methods run: r²SCAN) used 25 vCPU-minutes.", "Of these, the runs added for the analysis of the band edges (methods run: r²SCAN) used 22 vCPU-minutes.", "A calculation may also rest on runs that weren't added for it."]}}